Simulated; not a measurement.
{"formula": "HgCd2Te2Se", "space_group": "Cmc2_1", "property": "point defect", "of": {"defect": "Se vacancy"}, "method": {"name": "HSE06 supercell at one k-point, with the atoms held where r²SCAN+rVV10 left them after a search in PBEsol, and corrected for its size", "program": "VASP 6.6.1, with our DFT code for the band gap and the permittivities, and pydefect 0.10.1 for the correction", "known_error": "Seven anion vacancies' levels were 0.5 eV from measured ones on average."}, "notes": ["Charges from +2 to −2 were calculated, in a supercell of 48 atoms whose images lie 10.8 Å apart. There, at one mean-value k-point, away from Γ, VASP relaxed 14 defect structures with PBEsol, and then, with r²SCAN+rVV10, the best at each charge that the defect held. A relaxation stops, often at its first step in the second functional, once it is predicted to gain under 4 meV more in the first or 8 meV in the second, and that gain is counted. One that runs out of steps may have up to 50 meV left. The size correction (after Kumagai and Oba) uses a static permittivity of 12.6 to 13.7 by axis.", "Only the nearest neighbours are listed, so longer bonds may be left out.", "The remaining notes are on the crystal's structure and ground state.", "Without spin–orbit coupling, a narrow gap in r²SCAN+rVV10 of a compound of Sb, Te, Hg or Tl can be too wide as well as too narrow.", "With spin–orbit coupling a gap in r²SCAN+rVV10 is usually too narrow, so it needn't be nearer the real one than the gap without."], "values": {"host_band_gap_eV": 1.01, "stable_charges": [2, 0], "transition_levels": [{"charges": "+2/0", "above_valence_band_eV": 0.64, "below_conduction_band_eV": 0.37}]}, "structure": {"cell": {"a": 13.528, "b": 7.801, "c": 7.404}, "sites": [["Hg", "4a", 0, 0.1631, 0], ["Cd", "8b", 0.158, 0.3232, 0.4751], ["Te", "8b", 0.1656, 0.3336, 0.8561], ["Se", "4a", 0, 0.1575, 0.361]], "relaxed_in": "r²SCAN+rVV10", "starting_structure": "a calculated one from the Alexandria database"}, "ground_state": {"method": "r²SCAN+rVV10", "program": "our DFT code", "energy_above_hull_meV_per_atom": 35, "magnetic_order": "none"}, "notes_on_the_results": {"notes": ["VASP then ran HSE06 on six of the defect's structures and on the perfect cell, with the atoms held. Those are the states that were stable in r²SCAN or might become so, and the hybrid hasn't tested any other charge. The valence-band top is the perfect cell's highest level, moved by r²SCAN's step from its k-point to the true top, and the gap of 1.0 eV is HSE06's by our DFT code. These values leave out spin–orbit coupling, which narrows the ground state's gap by 0.19 eV.", "As the Fermi level rises through the gap, the defect's charge goes from +2 to 0. (+2/0) lies 0.64 eV above the valence-band top and 0.37 eV below the conduction-band bottom. It takes more than one electron at once (negative U), and there the charge +1 lies 0.35 eV higher by a hydrogen-like estimate. No negative state was found to be stable in the gap (though the crossing (0/−1) lies only 0.48 eV inside the conduction band).", "Counting from the valence-band top, the study from r²SCAN+rVV10's energies, in the same gap, has (+2/0) at 0.33 eV.", "At a charge of +2, its 2 nearest Cd (at first 2.64 Å away) move about 0.7 Å outwards, and its 2 nearest Hg (at first 2.67 to 2.70 Å away) move about 0.7 Å outwards. At a charge of 0, one Hg atom nearby moves 1.8 Å towards the site, and then has 1 Cd at 2.91 Å, 1 Hg at 3.20 Å, 1 Se at 3.24 Å and 1 Te at 3.45 Å."]}, "run_times": {"this_property": ["Our DFT code, r²SCAN single point, 2 runs (12 atoms): 14 s (3×3×3 k-mesh) and 35 s (5×5×5 k-mesh) on 4 vCPUs (AMD EPYC).", "Our DFT code, r²SCAN single point with band energies (12 atoms, 72 k-points, bands at 76 k-points): 23 s on 16 vCPUs (AMD EPYC).", "Our DFT code, r²SCAN single point with band energies (12 atoms, 72 k-points, bands at 4 k-points): 23 s on 4 vCPUs (AMD EPYC).", "Our DFT code, HSE06 single point (12 atoms, 36 k-points): 2.3 min on 16 vCPUs (AMD EPYC).", "Our DFT code, r²SCAN single point with band energies (12 atoms, 60 k-points, bands at 4 k-points): 24 s on 4 vCPUs (AMD EPYC).", "Our DFT code, r²SCAN DFPT Γ-point phonons, permittivity and Born charges with their ground state (12 atoms, 5×5×5 k-mesh, further k-points of its own for the field's response): 3.7 min on 16 vCPUs (AMD EPYC).", "pydefect, finite-size charge corrections, 27 runs: 2 to 5 s each on 4 vCPUs, summing to 73 s.", "Its runs, timed or not, include those on the perfect crystal, and the semilocal search for the defect's structures."]}}